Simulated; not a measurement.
{"formula": "KScW2O8", "space_group": "C2/c", "property": "relaxed structure and formation energy", "method": {"name": "r²SCAN", "program": "dft", "known_error": "On oxides and halides in our tests, it missed measured formation enthalpies by 0.07 eV per atom and volumes by 1% on average. Its competing phases and elements may have used any of our builds. Put on one zero, their energies agreed within 0.13 meV per atom in nine of ten, but about one magnetic run in fifty ended in another state."}, "notes": ["The values with spin–orbit coupling rest on a further run, with no atom moved. All the others leave it out.", "The hull is built from a list of measured and predicted phases of these elements, in the same method. Most of those were relaxed by a learned potential and then loosely by DFT, which in a few left the potential's cell as it was.", "In our tests the cohesive energies of 22 transition metals missed by 0.4 eV per atom on average, and a compound carries its elements' errors in proportion.", "A label such as O1 counts that element's sites, in the structure's order.", "The formation energy is relative to bcc K, hcp Sc (ferromagnetic in r²SCAN, unlike the real metal; the moments lower that metal by about 40 meV per Sc atom), bcc W and O₂ molecules.", "In a wide-gap oxide of Ti, V, Nb, Ta, Mo or W, the gap in r²SCAN is typically 0 to 15% below the measured edge of absorption, by our tests."], "caution": "Some of these results are doubtful; see the notes after them.", "structure": {"cell": {"a": 10.669, "b": 9.993, "c": 7.37, "beta": 130.92}, "sites": [["K", "4e", 0, 0.2004, 0.25], ["Sc", "4e", 0, 0.7756, 0.25], ["W", "8f", 0.1992, 0.5001, 0.73], ["O", "8f", 0.0151, 0.3864, 0.9548], ["O", "8f", 0.131, 0.0959, 0.6985], ["O", "8f", 0.2019, 0.1536, 0.1083], ["O", "8f", 0.1914, 0.4237, 0.4437]], "relaxed_in": "r²SCAN", "before_relaxation": {"source": "a calculated one from the Materials Project", "space_group": "C2/c", "cell": {"a": 11.023, "b": 10.239, "c": 7.367, "beta": 130.99}, "sites": [["K", "4e", 0, 0.2078, 0.25], ["Sc", "4e", 0, 0.779, 0.25], ["W", "8f", 0.198, 0.4952, 0.702], ["O", "8f", 0.0082, 0.3839, 0.9485], ["O", "8f", 0.1429, 0.1104, 0.7081], ["O", "8f", 0.1848, 0.146, 0.104], ["O", "8f", 0.1879, 0.4321, 0.4378]]}}, "values": {"formation_energy_eV_per_atom": -2.715, "energy_above_hull_meV_per_atom": 0, "cohesive_energy_eV_per_atom": 6.34, "band_gap_eV": 3.65, "gap_is_direct": false, "least_direct_gap_eV": 3.74, "density_g_per_cm3": 6.49, "volume_Å3_per_atom": 12.37, "magnetic_order": "none", "formation_energy_with_spin_orbit_eV_per_atom": -2.706, "band_gap_with_spin_orbit_eV": 3.63, "least_direct_gap_with_spin_orbit_eV": 3.71, "dimensions_of_bonding": 3, "is_polar": false, "nearest_neighbours_Å": {"W–O": 1.8, "Sc–O": 2.11, "K–O": 2.71}, "neighbours": {"K": "12 O (10 at 2.71 to 2.98 and 2 at 3.40 Å) [2 more O at 3.86 Å]", "Sc": "6 O (2 at 2.11, 2 at 2.15 and 2 at 2.16 Å) [distorted ScO₆ trigonal prism; 2 more O at 2.89 Å]", "W": "6 O at 1.80 to 2.19 Å [WO₆ octahedron, uneven bonds, angles 74 to 103°]", "O1": "2 W at 2.01 and 2.07 Å, 1 Sc at 2.15 Å and 1 K at 2.95 Å", "O2": "1 W at 1.80 Å, 1 Sc at 2.11 Å (W–O–Sc 159°) and 2 K at 2.81 and 3.40 Å", "O3": "1 W at 1.80 Å, 1 Sc at 2.16 Å (W–O–Sc 140°) and 1 K at 2.98 Å", "O4": "2 W at 1.80 and 2.19 Å (134° apart) and 2 K at 2.71 and 2.78 Å"}, "shortest_distances_of_other_pairs_Å": {"W–W": 3.27, "Sc–W": 3.54, "K–W": 3.59, "K–Sc": 3.69}, "lowest_mixture_of_other_formulas": [{"formula": "K2W4O13", "space_group": "P1", "share_of_atoms": 0.396, "formation_energy_eV_per_atom": -2.369, "structure_is_from": "the Materials Project"}, {"formula": "Sc2WO6", "space_group": "P321", "share_of_atoms": 0.375, "formation_energy_eV_per_atom": -3.208, "structure_is_by_analogy": true}, {"formula": "K2W2O7", "space_group": "P2_1/c", "share_of_atoms": 0.229, "formation_energy_eV_per_atom": -2.396, "structure_is_from": "the Materials Project"}], "energy_above_that_mixture_meV_per_atom": -25}, "notes_on_the_results": {"notes": ["DFT reaches this structure both by itself and after a learned potential has taken the relaxation's first steps. No distortion of lower symmetry was looked for, except any that an order of spins or orbitals brings, so the crystal may be unstable against one.", "Through its 6 O, Sc shares corners with 8 W. Through its 6 O, W shares an edge with 1 W, and corners with 4 Sc and 2 W (W–O–W 134°). That count leaves out K.", "Learned potentials relaxed some other structures of this formula and put them higher, and DFT didn't calculate them, so one may still be lower.", "No moments survive from a start with parallel spins.", "The band gap is indirect, from the zone-boundary point k = (0, 1, 0) to Γ. The least direct gap lies at the zone-boundary point k = (0, 1, 0). Here k is in the reciprocal axes of the conventional cell."]}, "run_times": {"relaxation_and_ground_state": ["The learned potential PET-MAD, first guess at the structure, which DFT may not use (24 atoms): 16 s on 4 vCPUs (AMD EPYC).", "r²SCAN single point, 3 runs (24 atoms): from 13 s (3×3×3 k-mesh) to 29 s (32 k-points, spin-polarised) on 4 vCPUs (Intel Xeon), summing to 69 s.", "r²SCAN single point (24 atoms, 5×5×5 k-mesh): 14 s on 16 vCPUs (Intel Xeon).", "r²SCAN relaxation, 2 runs (24 atoms, 7 steps): 9 s (32 k-points) and 11 s (3×3×3 k-mesh) on 16 vCPUs (Intel Xeon).", "r²SCAN single point with band energies (24 atoms, 32 k-points, bands at 76 k-points): 12 s on 16 vCPUs (Intel Xeon).", "r²SCAN single point with band energies (24 atoms, 32 k-points, bands at 10 k-points): 21 s on 4 vCPUs (Intel Xeon).", "r²SCAN+SOC single point with band energies (24 atoms, 3×3×3 k-mesh, bands at 11 k-points): 22 s on 16 vCPUs (Intel Xeon).", "Together these used 25 vCPU-minutes."]}}